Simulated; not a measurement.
{"formula": "BaCa3(CO3)4", "space_group": "R32", "property": "band gap", "method": {"name": "HSE06, without phonons or spin–orbit coupling, but for the values that name the coupling", "program": "dft"}, "notes": ["HSE06's band edges were sought on its k-mesh, at points where the ground state's bands lie at or near their edges, and where its own levels pointed to a narrower gap. So a place that symmetry doesn't fix is usually taken from those bands, and is only rough.", "Coordinates of k are in the reciprocal axes of the conventional cell."], "values": {"band_gap_eV": 6.72, "gap_type": "indirect", "valence_top_at": "Γ", "conduction_bottom_at": "near k = (0, 0, 0.6)", "least_direct_gap_eV": 6.76, "least_direct_gap_at": "Γ", "band_gap_with_spin_orbit_eV": 6.72}, "structure": {"cell": {"a": 10.248, "c": 8.893}, "sites": [["Ba", "3a", 0, 0, 0], ["Ca", "9d", 0.5388, 0, 0], ["C", "3b", 0, 0, 0.5], ["C", "9e", 0.4599, 0, 0.5], ["O", "9e", 0.5864, 0, 0.5], ["O", "9e", 0.8742, 0, 0.5], ["O", "18f", 0.003, 0.2089, 0.8165]], "relaxed_in": "r²SCAN", "starting_structure": "a calculated one from the Alexandria database"}, "ground_state": {"method": "r²SCAN", "program": "dft", "energy_above_hull_meV_per_atom": 21, "band_gap_eV": 5.41, "magnetic_order": "none"}, "notes_on_the_results": {"notes": ["Spin–orbit coupling doesn't change the gap in r²SCAN on this structure, and so is taken not to change HSE06's."], "on_the_method": {"known_error": "In our tests on 19 crystals other than halides to which it gave over 6 eV, HSE06 missed the measured gap, mostly an edge of absorption, by 0.65 eV on average, and was usually too narrow."}}, "run_times": {"this_property": ["HSE06 single point with band energies (20 atoms, 3×3×3 k-mesh, bands at 5 k-points): 32 s on 16 vCPUs (AMD EPYC).", "r²SCAN+SOC single point with band energies (20 atoms, 54 k-points, with a search for the band edges over many further k-points): 51 s on 16 vCPUs (AMD EPYC).", "Together these used 22 vCPU-minutes.", "Of these, the runs added for a study of the band edges with spin–orbit coupling (methods run: r²SCAN+SOC) used 14 vCPU-minutes.", "A calculation may also rest on runs that weren't added for it."]}}